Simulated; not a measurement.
{"property": "formation energy and charge levels of a defect in a 2D semiconductor or insulator", "host": "monolayer PdSe₂ (pentagonal)", "formula": "PdSe2", "defect": "an adatom of Ti", "symbol": "Ti_ad", "series": ["Adatoms on monolayer PdSe₂, with what is put in changing", "Monolayers with Ti as an adatom, with the host changing"], "method": "Plane-wave PAW DFT in our DFT code, on a free-standing monolayer that repeats only in its plane, with no symmetry and no vibrations. r²SCAN+rVV10 made 139 rough relaxations in a cell of 48 sites at one k-point, from different sites, remade bonds, random moves and net spins, and from the lowest neutral shapes among 120 relaxations in the learned potential PET-MAD and in another. r²SCAN+rVV10 relaxed the lowest few at each charge in the main cell of 72 sites at Γ, and HSE06, which has no dispersion here, relaxed the lowest few of those, and each charge's shape at the next. r²SCAN+rVV10 also tried HSE06's lowest. rev-vdW-DF2 relaxed only r²SCAN+rVV10's lowest, or failing that HSE06's. Each of these three functionals has its own lattice, which is held. Forces were brought under 0.025 eV/Å. The charges from −2 to +2 were tried. The screened hybrid is a single point on HSE06's structure. It is r²SCAN with a share of exact exchange that follows the sheet's calculated screening, from 7% at short range to 100% at long range. Spin–orbit coupling is only in the values that name it, which are single points with any moment along the normal. Each listed charge's lowest state in the main cell was tested by our DFT code's search for lower electronic states. A charged cell is corrected to a lone defect by our own form of the dielectric-slab correction (after Komsa and others, Phys. Rev. X 4, 031044), with r²SCAN+rVV10's static polarisabilities and the far atoms' potentials.", "lab_check_and_known_error": "This kind missed its lab check for levels, sites and ionisation energies, and passed it for the type of doping. The levels were measured by tunnelling in Mo and W dichalcogenides on substrates, while these sheets are free, and are themselves uncertain by 0.1 to 0.35 eV. With spin–orbit shifts added, HSE06's one-electron levels missed 21 measured depths by 0.30 eV on average (14% of the gap, against a mark of 10%), mostly by being shallower, and ordered 87% of clearly different pairs rightly. Its charge transition levels missed 12 by 0.29 eV (15%), the screened hybrid's by 0.27 (14%), and both ordered only 55% rightly. HSE06 had the measured type of doping in 24 of 26 cases, and the site, shape or spin in 10 of 14, some of them measured on thicker crystals, and two hosts' ionisation energies missed by 3% on average. Before doubtful measurements were set aside those were 25 of 29, 10 of 15 and, for three hosts, 6%. No formation energy was checked against a measurement. In r²SCAN+rVV10, and mostly in Mo and W dichalcogenides, a cell about twice as large moved formation energies and levels by 0.02 eV on average (under 1% of the mean energy or gap), though a shallow carrier's can move by 0.2. In that functional VASP repeated 49 formation energies to 0.02 eV on average (0.7% of their mean size), and 99 levels to under 0.01 eV (0.3% of the gap). In 59 cases from across this kind, a search with three times the starts found an HSE06 state that was over 0.1 eV lower (4% of a typical gap) at 10 of 195 charges, by up to 0.85 eV, though at none in a Mo or W dichalcogenide.", "definitions": "A defect counts as named while its guests stay near their sites and no other atom leaves its own by most of a bond. Other defects of the same atoms, such as swaps, weren't searched in full. Charge transition levels are thermodynamic, between the lowest shapes and spins found at each charge, and include the weakly screened energy of charging a sheet in vacuum. Of the band gaps, only the screened hybrid's and G₀W₀'s have that energy too, so a level just beyond another method's edge (a negative depth) can be inside a free sheet's gap. The screened hybrid's depths can be a few tenths of an eV too large, as its gap is mostly wider than G₀W₀'s and lacks spin–orbit coupling. A substrate or a dielectric would narrow the gap, and make donors and acceptors shallower. A carrier spreads over the cell if its mean weight on the outer half of the atoms is over 60% of that on all. A charge that is only such a carrier isn't counted, and a method that doesn't hold a charge has no value for its levels. A defect that is positive at mid-gap acts as a donor, and one that is negative as an acceptor, while a neutral one may still be a deep trap. There two charges are given where a level lies within 0.1 eV, and a neutral defect's spread carrier counts as given up. The screening length is 2π times the in-plane polarisability. One-electron levels are Kohn–Sham eigenvalues above that method's valence band, aligned by the far atoms with no charge correction. They're among the ten bands on either side of the last filled one, less those that spread over the cell. Without spin or spin–orbit coupling each holds two electrons. HSE06's solid reservoirs have r²SCAN+rVV10's cells, which are scaled to its own minimum unless they hold layers, chains or molecules. In a limit that is rich in one of the host's elements, the monolayer sets the other's, and no further compound is considered. A method in which the monolayer is unstable against its elements has no such limits. Heights count from the bent sheet, and nearest atoms are in Å from the defect's middle, with z along the normal. Moments are Hirshfeld's. A small v is a vacancy.", "notes": ["HSE06 suits metals poorly, so its formation energies that rest on metallic Pd are less sure, though the levels don't rest on that. In HSE06, r²SCAN+rVV10 and rev-vdW-DF2 that metal has a cohesion of about 3.0, 4.4 and 4.0 eV an atom.", "Ti_ad(+1) bends or strains the whole cell, so its energy depends on the cell's size.", "Ti_ad(0) has another spin within 0.05 eV in HSE06, so its spin is undecided.", "Ti_ad(-2) fits the model of its charge poorly, so its correction is less sure.", "In HSE06 the level to the charge +2 lies well inside the valence band, and isn't listed."], "host_values": {"lattice_constants_Å": {"HSE06": [5.681, 5.846], "r²SCAN+rVV10": [5.642, 5.846], "rev-vdW-DF2": [5.678, 5.882]}, "bonds_in_HSE06_Å": {"Se–Se": [2.37], "Pd–Se": [2.43, 2.44]}, "band_gap_eV": {"HSE06": 2.21, "screened hybrid": 2.8, "r²SCAN+rVV10": 1.61, "rev-vdW-DF2": 1.39, "r²SCAN+rVV10 with spin–orbit coupling": 1.6, "G₀W₀ from r²SCAN, on HSE06's structure": 2.54}, "valence_band_from_the_vacuum_eV": {"HSE06": -5.97, "screened hybrid": -6.3, "r²SCAN+rVV10": -5.61, "rev-vdW-DF2": -5.6, "r²SCAN+rVV10 with spin–orbit coupling": -5.61}, "static_screening_length_in_r²SCAN+rVV10_Å": 28.5, "formation_energy_eV_per_formula_unit": {"HSE06": -1.3, "r²SCAN+rVV10": -0.51, "rev-vdW-DF2": -0.38}}, "states": [{"charge": 1, "method": "HSE06", "net_spin_μB": 1, "structure": "One Se lies 1.10 Å outwards and 0.65 Å sideways from a site of Se, with 1 Ti at 2.38 Å and 2 Pd at 2.49 and 2.52 Å. From it, that site's other neighbours are 1 Se at 4.35 Å. One Ti lies 1.35 Å sideways from a site of Se, with 3 Se at 2.38 (×2) and 2.70 Å and 4 Pd at 2.55, 2.92, 3.26 and 3.44 Å. The sheet bends by 0.6 Å across the cell.", "largest_moments_μB": ["Ti 0.98"], "Bader_charges_e": ["Se -0.57", "Ti +1.56"], "charge_correction_eV": 0.67, "nearest_atoms": ["Se -0.78 -0.41 2.02", "Ti 1.01 0.47 0.73", "Pd -2.42 0.58 0.43", "Pd 0.20 -2.33 0.72", "Se 1.07 1.47 -1.43", "Pd 3.28 0.73 -0.40", "Se 2.34 -1.60 -0.38", "Se -2.03 -3.15 1.20", "Pd 0.45 3.55 -0.20", "Se -1.68 2.86 0.88", "Se -3.01 -1.65 -0.36"], "next_states_found": [{"higher_by_eV": {"HSE06": 0.41}, "net_spin_μB": 1, "structure": "One Se lies 1.04 Å outwards and 0.55 Å sideways from a site of Se, with 1 Ti at 2.33 Å and 2 Pd at 2.49 Å. From it, that site's other neighbours are 1 Se at 4.04 Å. One Ti lies 0.30 Å beyond the sheet's outer plane of atoms, with 3 Se at 2.33 (×2) and 2.39 Å and 3 Pd at 2.76, 2.82 and 3.01 Å. Of the host's atoms, these have drawn apart: Se–Se from 2.37 to 3.15 Å. The sheet bends by 0.6 Å across the cell."}, {"higher_by_eV": {"HSE06": 0.61}, "net_spin_μB": 1, "structure": "One Se lies 1.53 Å outwards and 0.62 Å sideways from a site of Se, with 1 Ti at 2.28 Å and 1 Pd at 2.53 Å. From it, that site's other neighbours are 1 Pd at 3.82 Å and 1 Se at 3.93 Å. One Ti lies 0.08 Å outwards and 1.05 Å sideways from a site of Se, with 3 Se at 2.28, 2.37 and 2.87 Å and 3 Pd at 2.47, 2.70 and 3.36 Å. The sheet bends by 0.3 Å across the cell."}]}, {"charge": 0, "method": "HSE06", "net_spin_μB": 0, "structure": "One Se lies 1.55 Å outwards and 0.70 Å sideways from a site of Se, with 1 Ti at 2.30 Å and 1 Pd at 2.51 Å. From it, that site's other neighbours are 1 Pd at 3.85 Å and 1 Se at 4.01 Å. One Ti lies 0.90 Å sideways from a site of Se, with 3 Se at 2.30, 2.39 and 2.91 Å and 3 Pd at 2.35, 2.79 and 3.26 Å. The sheet bends by 0.3 Å across the cell.", "Bader_charges_e": ["Se -0.69", "Ti +1.64"], "nearest_atoms": ["Se 0.77 -0.20 -2.28", "Ti -0.77 0.20 -0.63", "Pd -0.51 2.33 0.32", "Pd 2.34 -0.73 -0.40", "Se -1.01 -1.45 1.08", "Pd -3.26 -0.68 0.27", "Se -2.69 1.54 1.10", "Se 1.69 -3.00 -0.93", "Se 1.58 2.96 -0.79", "Se 2.92 1.48 0.47"], "next_states_found": [{"higher_by_eV": {"HSE06": 0.01}, "net_spin_μB": 2, "structure": "One Se lies 1.01 Å outwards and 0.52 Å sideways from a site of Se, with 1 Ti at 2.40 Å and 2 Pd at 2.52 Å. One Se lies 1.00 Å outwards and 0.51 Å sideways from a site of Se, with 1 Ti at 2.40 Å and 2 Pd at 2.52 Å. One Ti lies 0.73 Å inwards and 0.93 Å sideways from a site of Se, with 4 Se at 2.40 (×2) and 2.93 (×2) Å and 4 Pd at 2.85 (×2) and 3.00 (×2) Å. Those two sites are 2.37 Å apart. The sheet bends by 0.6 Å across the cell."}, {"higher_by_eV": {"HSE06": 0.08}, "net_spin_μB": 0, "structure": "One Se lies 1.47 Å outwards and 0.64 Å sideways from a site of Se, with 1 Ti at 2.31 Å and 1 Pd at 2.50 Å. From it, that site's other neighbours are 1 Pd at 3.83 Å and 1 Se at 3.96 Å. One Ti lies 0.68 Å inwards and 0.23 Å sideways from a site of Se, with 5 Se at 2.31, 2.42, 2.90, 3.23 and 3.34 Å and 2 Pd at 2.34 and 2.59 Å. The sheet bends by 0.4 Å across the cell."}]}, {"charge": -1, "method": "HSE06", "net_spin_μB": 1, "structure": "One Se lies 1.48 Å outwards and 0.78 Å sideways from a site of Se, with 1 Ti at 2.32 Å and 1 Pd at 2.51 Å. From it, that site's other neighbours are 1 Pd at 4.01 Å and 1 Se at 4.22 Å. One Ti lies 0.43 Å inwards and 0.52 Å sideways from a site of Se, with 3 Se at 2.32, 2.44 and 2.78 Å and 4 Pd at 2.40, 2.89, 3.18 and 3.50 Å. The sheet bends by 0.4 Å across the cell.", "largest_moments_μB": ["Ti 0.81", "Se 0.07", "Pd 0.06"], "Bader_charges_e": ["Se -0.70", "Ti +1.55"], "charge_correction_eV": 0.71, "nearest_atoms": ["Se 0.31 0.51 -2.21", "Ti -0.31 -0.51 -0.21", "Pd 0.39 2.29 -0.45", "Pd -2.66 -0.72 0.20", "Se 1.25 -1.46 1.41", "Se -1.78 -2.83 -0.59", "Pd 0.40 -3.56 0.33", "Se -1.91 2.95 -1.05", "Se 2.46 1.56 0.61", "Se -3.00 1.64 0.62", "Pd 3.18 -0.69 0.07"], "next_states_found": [{"higher_by_eV": {"HSE06": 0.01}, "net_spin_μB": 1, "structure": "One Se lies 1.62 Å outwards and 0.84 Å sideways from a site of Se, with 1 Ti at 2.35 Å and 1 Pd at 2.51 Å. From it, that site's other neighbours are 1 Pd at 4.08 Å and 1 Se at 4.27 Å. One Ti lies 0.21 Å inwards and 0.51 Å sideways from a site of Se, with 3 Se at 2.35, 2.45 and 3.04 Å and 3 Pd at 2.42, 2.93 and 3.07 Å. The sheet bends by 0.4 Å across the cell."}, {"higher_by_eV": {"HSE06": 0.12}, "net_spin_μB": 1, "structure": "One Se lies 1.27 Å outwards and 0.73 Å sideways from a site of Se, with 1 Ti at 2.40 Å and 2 Pd at 2.48 and 2.51 Å. From it, that site's other neighbours are 1 Se at 4.68 Å. One Se lies 0.65 Å outwards and 0.84 Å sideways from a site of Se, with 1 Ti at 2.43 Å and 2 Pd at 2.50 Å. From it, that site's other neighbours are 1 Se at 3.49 Å. One Ti lies 1.11 Å sideways from a site of Se, with 4 Se at 2.41 (×2), 2.43 and 3.16 Å and 4 Pd at 2.84, 2.89, 2.94 and 3.18 Å. Those two sites are 3.34 Å apart, in one plane of atoms. The sheet bends by 0.7 Å across the cell."}]}, {"charge": -2, "method": "HSE06", "net_spin_μB": 0, "structure": "One Se lies 1.63 Å outwards and 0.91 Å sideways from a site of Se, with 1 Ti at 2.34 Å and 1 Pd at 2.48 Å. From it, that site's other neighbours are 1 Pd at 4.02 Å and 1 Se at 4.29 Å. One Ti lies 0.12 Å inwards and 0.62 Å sideways from a site of Se, with 3 Se at 2.34, 2.38 and 2.43 Å and 4 Pd at 2.36, 3.02, 3.09 and 3.53 Å. Of the host's atoms, these have drawn apart: Se–Se from 2.37 to 3.43 Å. The sheet bends by 0.4 Å across the cell.", "Bader_charges_e": ["Se -0.73", "Ti +1.65"], "charge_correction_eV": 2.76, "nearest_atoms": ["Se 0.28 0.66 -2.66", "Ti -0.28 -0.66 -0.82", "Pd -2.56 -0.80 -0.22", "Se -1.39 -2.68 -1.42", "Pd 0.37 2.29 -0.79", "Se 1.15 -1.37 1.01", "Pd 0.40 -3.55 0.06", "Se -2.96 1.51 0.34", "Se 2.45 1.53 0.26", "Se -1.94 2.94 -1.30", "Pd 3.19 -0.72 -0.18"], "next_states_found": [{"higher_by_eV": {"HSE06": 0.27}, "net_spin_μB": 0, "structure": "One Se lies 0.87 Å outwards and 0.51 Å sideways from a site of Se, with 1 Ti at 2.43 Å and 2 Pd at 2.45 Å. One Se lies 0.53 Å outwards and 0.90 Å sideways from a site of Se, with 2 Pd at 2.48 Å and 1 Ti at 2.49 Å. From it, that site's other neighbours are 1 Se at 3.58 Å. One Se lies 1.22 Å outwards and 0.41 Å sideways from a site of Se, with 1 Ti at 2.32 Å and 1 Pd at 2.50 Å. From it, that site's other neighbours are 1 Pd at 3.65 Å. One Ti lies 0.98 Å inwards and 0.46 Å sideways from a site of Se, with 4 Se at 2.32, 2.43, 2.49 and 3.03 Å and 4 Pd at 2.46, 2.80, 3.04 and 3.36 Å. The sheet bends by 0.7 Å across the cell."}]}], "lowest_neutral_shapes_of_the_search": [{"method": "r²SCAN+rVV10, roughly, in the small cell", "above_the_lowest_eV": 0.0, "net_spin_μB": 0, "structure": "One Se lies 1.54 Å outwards and 0.70 Å sideways from a site of Se, with 1 Ti at 2.32 Å and 1 Pd at 2.51 Å. From it, that site's other neighbours are 1 Pd at 3.87 Å and 1 Se at 4.01 Å. One Ti lies 0.91 Å sideways from a site of Se, with 3 Se at 2.32, 2.40 and 2.91 Å and 3 Pd at 2.35, 2.72 and 3.24 Å. The sheet bends by 0.3 Å across the cell."}, {"method": "r²SCAN+rVV10, roughly, in the small cell", "above_the_lowest_eV": 0.1, "net_spin_μB": 0, "structure": "One Se lies 1.48 Å outwards and 0.64 Å sideways from a site of Se, with 1 Ti at 2.33 Å and 1 Pd at 2.51 Å. From it, that site's other neighbours are 1 Pd at 3.86 Å and 1 Se at 3.99 Å. One Ti lies 0.70 Å inwards and 0.20 Å sideways from a site of Se, with 5 Se at 2.33, 2.43, 2.91, 3.26 and 3.31 Å and 3 Pd at 2.34, 2.56 and 3.55 Å. The sheet bends by 0.3 Å across the cell."}, {"method": "r²SCAN+rVV10, roughly, in the small cell", "above_the_lowest_eV": 0.11, "net_spin_μB": 0, "structure": "One Se lies 1.35 Å outwards and 0.72 Å sideways from a site of Se, with 1 Ti at 2.31 Å and 1 Pd at 2.52 Å. From it, that site's other neighbours are 1 Pd at 3.86 Å and 1 Se at 4.05 Å. One Ti lies 0.77 Å inwards and 0.19 Å sideways from a site of Se, with 5 Se at 2.31, 2.41, 3.14, 3.27 and 3.34 Å and 4 Pd at 2.35, 2.61, 3.45 and 3.47 Å. The sheet bends by 0.3 Å across the cell."}, {"method": "r²SCAN+rVV10, roughly, in the small cell", "above_the_lowest_eV": 0.19, "net_spin_μB": 0, "structure": "One Se lies 1.20 Å outwards and 0.65 Å sideways from a site of Se, with 1 Ti at 2.37 Å and 2 Pd at 2.47 and 2.51 Å. From it, that site's other neighbours are 1 Se at 4.45 Å. One Se lies 0.61 Å outwards and 0.77 Å sideways from a site of Se, with 1 Ti at 2.41 Å and 2 Pd at 2.50 Å. From it, that site's other neighbours are 1 Se at 3.32 Å. One Ti lies 0.08 Å outwards and 1.29 Å sideways from a site of Se, with 3 Se at 2.37 (×2) and 2.41 Å and 4 Pd at 2.74, 2.84 (×2) and 3.37 Å. Those two sites are 3.34 Å apart, in one plane of atoms. The sheet bends by 0.5 Å across the cell."}], "run_times": ["r²SCAN+rVV10 single point in our DFT code (48 atoms): 26 s on 4 vCPUs (AMD EPYC).", "r²SCAN+rVV10 rough relaxations of the search, up to eight in turn, in our DFT code, 26 runs (49 atoms): 330 to 13,342 s each on 4 vCPUs (AMD EPYC, Intel Xeon).", "relaxations with a learned potential, and not DFT (49 atoms): 13 s on one shared H100.", "relaxations with the learned potential PET-MAD, and not DFT (49 atoms): 277 s on 16 vCPUs (AMD EPYC).", "r²SCAN+rVV10 single point in our DFT code, 7 runs (72 to 73 atoms): 30 to 87 s each on 16 vCPUs (AMD EPYC, Intel Xeon).", "r²SCAN+rVV10 relaxation in our DFT code, 17 runs (73 atoms): 73 to 823 s each on 16 vCPUs (AMD EPYC, AMD EPYC 9755, Intel Xeon).", "HSE06 single point in our DFT code (72 atoms): 16 s on one H200.", "HSE06 relaxation in our DFT code, 21 runs (73 atoms): 97 to 3,480 s each on 16 vCPUs (AMD EPYC, AMD EPYC 9755, Intel Xeon, Intel Xeon 6975P-C).", "HSE06 search for a lower electronic state in our DFT code, 8 runs (73 atoms): 454 to 1,733 s each on 32 vCPUs (AMD EPYC, Intel Xeon).", "r²SCAN+rVV10 search for a lower electronic state in our DFT code, 7 runs (73 atoms): 134 to 898 s each on 16 vCPUs (AMD EPYC, Intel Xeon).", "screened hybrid single point in our DFT code (72 atoms): 26 s on one H200.", "screened hybrid single point with a search for a lower electronic state in our DFT code, 5 runs (73 atoms): 832 to 3,502 s each on 32 vCPUs (AMD EPYC, Intel Xeon).", "rev-vdW-DF2 single point in our DFT code (72 atoms): 23 s on 16 vCPUs (AMD EPYC).", "rev-vdW-DF2 relaxation with a search for a lower electronic state in our DFT code, 5 runs (73 atoms): 49 to 306 s each on 16 vCPUs (AMD EPYC, Intel Xeon).", "r²SCAN+rVV10 spin–orbit single point in our DFT code (72 atoms): 11 s on one H200.", "r²SCAN+rVV10 spin–orbit single point with a search for a lower electronic state in our DFT code, 5 runs (73 atoms): 184 to 1,007 s each on 32 vCPUs (AMD EPYC, Intel Xeon)."]}